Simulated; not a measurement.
{"formula": "Tl4HgPu3O12", "space_group": "C2/m", "property": "Bader charges", "method": {"name": "r²SCAN+U (U = 1 eV on Pu), with Bader's analysis of the density", "program": "our DFT code", "known_error": "In our tests on over 100 crystals, our DFT code's and VASP's mean charges of an element differed by 0.01 e in the median, and by about 0.3 e at most, in perchlorates, where our DFT code's match a calculation with all the electrons."}, "notes": ["Sites are numbered by element in the order of the structure's list, and are given only where an element's atoms differ by 0.05 e or more.", "A Bader charge is not an oxidation state: in a salt it's usually smaller, and in an alloy it also counts how the atoms share the space.", "Our own script averages the atoms' charges, and gives any maximum of the density on a bond between two like atoms of a non-metal or metalloid to those atoms.", "The values leave out spin–orbit coupling.", "The remaining notes are on the crystal's structure and ground state.", "The crystal's structure is within 0.1 Å of space group I4/m.", "An order of f orbitals can distort a crystal far more here than it really does.", "r²SCAN+U can choose the wrong magnetic order, or give one to a crystal that really has none."], "caution": "The crystal's structure or ground state is in some doubt; see the notes after the results.", "values": {"mean_charges_e": {"Tl": 0.8, "Hg": 1.08, "Pu": 2.69, "O": -1.03}, "charges_of_unlike_sites_e": {"O1": -1.08, "O2": -1.1, "O3": -0.91, "O4": -1.09, "O5": -0.91, "O6": -1.08}, "mean_basin_volumes_Å3": {"Tl": 25.9, "Hg": 18.9, "Pu": 13.9, "O": 13.7}}, "structure": {"cell": {"a": 12.415, "b": 8.485, "c": 8.802, "beta": 134.84}, "sites": [["Tl", "4e", 0.25, 0.25, 0], ["Tl", "4f", 0.25, 0.25, 0.5], ["Hg", "2a", 0, 0, 0], ["Pu", "2b", 0, 0.5, 0], ["Pu", "2c", 0, 0, 0.5], ["Pu", "2d", 0, 0.5, 0.5], ["O", "4g", 0, 0.2431, 0], ["O", "4h", 0, 0.2509, 0.5], ["O", "4i", 0.0112, 0, 0.3055], ["O", "4i", 0.2654, 0, 0.7734], ["O", "4i", 0.2944, 0, 0.2854], ["O", "4i", 0.4919, 0, 0.7605]], "relaxed_in": "r²SCAN+U (U = 1 eV on Pu)", "starting_structure": "a calculated one from the Alexandria database"}, "ground_state": {"method": "r²SCAN+U", "program": "our DFT code", "energy_above_hull_meV_per_atom": 199, "magnetic_order": "ferromagnetic", "kind_of_order_is_decided_in_this_method": false}, "notes_on_the_results": {"notes": ["The remaining notes are on the crystal's structure and ground state.", "The crystal's relaxation began in space group Im-3m with 20 atoms in the primitive cell, and didn't keep that symmetry.", "The ground state's moments on plutonium are the spins alone, without the orbital moments that spin–orbit coupling brings. The real moments on plutonium, and their order, may be quite different, or they may vanish.", "The magnetic order is undecided, since an order that lay near or below parallel spins in rougher runs has no final run on this structure."]}, "run_times": {"this_property": ["Our DFT code, r²SCAN+U single point with Bader charges (40 atoms, 54 k-points, spin-polarised): 3.5 min on 16 vCPUs (Intel Xeon)."]}}